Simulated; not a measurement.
{"formula": "CuZn2InS4", "space_group": "I-42m", "property": "point defect", "of": {"defect": "Al on Zn's site"}, "method": {"name": "r²SCAN supercell at one k-point, searched from several starting structures in PBEsol, corrected for its size, and set against HSE06's band edges", "program": "VASP 6.6.1, with our DFT code for the band edges and the permittivity, and pydefect 0.10.1 for the correction"}, "notes": ["Charges from +1 to −1 were calculated, in a supercell of 48 atoms whose images lie 10.2 Å apart. There, at one mean-value k-point, away from Γ, VASP relaxed ten defect structures with PBEsol, and then, with r²SCAN, the best at each charge that the defect held. A relaxation stops, often at its first step in the second functional, once it is predicted to gain under 4 meV more in the first or 8 meV in the second, and that gain is counted. One that runs out of steps may have up to 50 meV left. The size correction (after Kumagai and Oba) uses a static permittivity of 9.5 to 9.8 by axis.", "Only the nearest neighbours are listed, so longer bonds may be left out.", "The remaining notes are on the crystal's structure and ground state.", "r²SCAN puts Cu's and Ag's filled d levels too high, so such a compound's gap is typically 0.6 to 1.1 eV too narrow, and can close."], "caution": "Some of these results are doubtful; see the notes after them.", "values": {"host_band_gap_eV": 2.04, "stable_charges": [1, 0], "transition_levels": [{"charges": "+1/0", "above_valence_band_eV": 2.02, "below_conduction_band_eV": 0.03, "kind": "shallow donor"}], "formation_energy_with_fermi_level_at_valence_band_top_eV": {"+1": -0.87, "0": 1.15}, "formation_energy_with_fermi_level_in_mid_gap_eV": 0.15, "growth_for_these_energies": {"favours_the_defect": "most", "chemical_potentials_from_elements_at_0_K_eV": {"Al": -1.57, "Zn": -0.81}, "in_equilibrium_with": ["solid ZnS from the Materials Project", "solid CuInS₂ from the Materials Project", "solid InS from the Materials Project", "solid CuAlS₂ from the Materials Project"]}}, "structure": {"cell": {"a": 5.454, "c": 10.958}, "sites": [["Cu", "2a", 0, 0, 0], ["Zn", "4d", 0, 0.5, 0.25], ["In", "2b", 0, 0, 0.5], ["S", "8i", 0.2362, 0.2362, 0.1286]], "relaxed_in": "r²SCAN", "starting_structure": "a calculated one from the Materials Project"}, "ground_state": {"method": "r²SCAN", "program": "our DFT code", "energy_above_hull_meV_per_atom": 5, "magnetic_order": "none"}, "notes_on_the_results": {"notes": ["Aligned by the mean electrostatic potential, HSE06's valence-band top lies 0.67 eV below r²SCAN's, and its conduction-band bottom 0.16 eV above r²SCAN's, whose gap is 1.21 eV with the supercell's settings. Unless it is said below, a deep level stays put while those edges move, so its depth changes by that edge's shift.", "The level (+1/0) is shallow: no deeper state of its electron was found by a search that began in PBEsol, and a hydrogen-like model with a calculated band mass of 0.18 free-electron masses binds it by roughly 0.027 eV.", "At a charge of +1, it has 4 S at 2.28 Å, where Zn had 4 S at 2.34 Å.", "These energies put the crystal 5 meV per atom above its competing phases of other formulas, which is within the functional's error, so it is taken as level with them, which narrows the chemical potentials' range or fixes them.", "With the Fermi level at the valence-band top, the formation energy is 4.07 eV at a charge of −1. By these runs that charge is never stable, and in a larger cell the defect may not keep it.", "With the Fermi level less than 0.87 eV above the valence-band top its energy is below zero, so it would form until it had pushed the Fermi level back."], "on_the_method": {"known_error": "Twenty donors' levels were 0.15 eV from measured ones on average, but the seven deeper than 0.1 eV were 0.4 off and the worst 1.4; formation energies were 0.5 eV off for Schottky and Frenkel pairs, nearly all in halides, and a like calculation of neutral oxygen vacancies was 0.8 eV off."}}, "run_times": {"this_property": ["Our DFT code, r²SCAN single point (8 atoms, 75 k-points): 5 s on 4 vCPUs (Intel Xeon 6975P-C).", "Our DFT code, HSE06 single point (8 atoms, 5×5×5 k-mesh): 33 s on 16 vCPUs (AMD EPYC).", "Our DFT code, r²SCAN single point with band energies (8 atoms, 147 k-points, bands at 4 k-points): 5 s on 4 vCPUs (Intel Xeon 6975P-C).", "Our DFT code, r²SCAN DFPT Γ-point phonons, permittivity and Born charges with their ground state (8 atoms, 147 k-points, further k-points of its own for the field's response): 79 s on 4 vCPUs (Intel Xeon 6975P-C).", "pydefect, finite-size charge corrections, 12 runs: 2 s each on 4 vCPUs (Intel Xeon), summing to 24 s.", "Its runs, timed or not, include those on the perfect crystal, and any on an element, but not those behind its hull of competing phases."]}}